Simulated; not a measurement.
{"formula": "V8Mo4Cr", "space_group": "C2/m", "property": "orbital make-up of the electronic states", "method": {"name": "r²SCAN, with Löwdin's projections of the states", "program": "our DFT code", "known_error": "In our tests on 61 crystals, our DFT code and VASP agreed within 0.05 eV on a centre and 1 point on a share nine times in ten, but another choice of orbitals often changes a share by 10 to 60% of itself, and typically moves a centre by 0.1 eV, or by 0.3 for an early metal's d and 0.7 for a metal's p."}, "notes": ["Our DFT code projects the states on free atoms' orbitals, made orthogonal by Löwdin's method, and our own script averages over energy, so counts and shares are approximate.", "A shell's centre is the mean energy of the middle 80% of its filled states, over all its element's atoms, and its marks are the means around their 10% and 90% points. Its count includes its share of the bonds, so a formally empty shell has one too.", "Energies are from the Fermi level, and states are counted down to −17 eV. A shell may have gaps between its marks, so its centre is a mean and needn't be a level. Weight in a distant band can pull a mark far out, and the centre too.", "Densities of states are of both spins, and are converged to about 5%, except beside narrow peaks and in dips. Those at the Fermi level are averaged over about 0.1 eV, so beside a steep edge they take in its tail.", "The rest of the states lies in shells that aren't named, such as most elements' outer s, or in no orbital, as between the atoms. Most metals' empty p shells aren't projected on, so their neighbours' counts and shares take in part of that weight.", "The remaining notes are on the crystal's structure and ground state.", "r²SCAN puts the magnetic metals Cr, Fe and Co too low in energy beside many of their compounds, so one that has been made can seem unstable, most of all where that element is among its competing phases."], "structure": {"cell": {"a": 9.028, "b": 4.306, "c": 9.795, "beta": 110.02}, "sites": [["V", "4i", 0.0794, 0, 0.7767], ["V", "4i", 0.2332, 0, 0.3073], ["V", "4i", 0.3057, 0, 0.074], ["V", "4i", 0.4585, 0, 0.6201], ["Mo", "4i", 0.1509, 0, 0.5377], ["Mo", "4i", 0.3849, 0, 0.8484], ["Cr", "2a", 0, 0, 0]], "relaxed_in": "r²SCAN", "starting_structure": "a calculated one from the Alexandria database"}, "values": {"filled_shells": {"V 3d": {"electrons_per_atom": 3.9, "centre_eV": -1.49, "lower_mark_eV": -3.3, "upper_mark_eV": -0.3}, "Mo 4d": {"electrons_per_atom": 5.4, "centre_eV": -2.27, "lower_mark_eV": -3.8, "upper_mark_eV": -0.7}, "Cr 3d": {"electrons_per_atom": 5.2, "centre_eV": -1.61, "lower_mark_eV": -3.3, "upper_mark_eV": -0.4}}, "states_at_the_fermi_level_per_eV_per_atom": 1.03, "mean_states_per_eV_per_atom_in_ranges_from_the_fermi_level": {"−1.5 to 0 eV": 1.49, "−0.3 to 0 eV": 1.28, "0 to 0.3 eV": 0.77, "0 to 1.5 eV": 0.67}, "shares_at_the_fermi_level_percent": {"V 3d": 67, "Mo 4d": 14, "Cr 3d": 6, "the rest": 13}, "states_at_the_fermi_level_per_eV_per_atom_of_its_element": {"V 3d": 1.13, "Mo 4d": 0.46, "Cr 3d": 0.77}}, "ground_state": {"method": "r²SCAN", "program": "our DFT code", "energy_above_hull_meV_per_atom": 31, "magnetic_order": "none"}, "notes_on_the_results": {"notes": ["Within 1.5 eV of the Fermi level the density of states, per eV and atom and averaged over about 0.1 eV, is highest (1.71) at −0.55 eV. It stays above half of that from −2.33 to +0.08 eV, which reaches beyond those 1.5 eV. Within 1.5 eV of the Fermi level it is lowest (0.50) at +0.55 eV."]}, "run_times": {"this_property": ["Our DFT code, r²SCAN single point with density of states (13 atoms, 10×10×10 k-mesh, 18×18×18 k-mesh for the density of states): 3.5 min on 16 vCPUs (AMD EPYC)."]}}